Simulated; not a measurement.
{"defect": "a regular Al atom, as a place where a carrier may trap itself", "place": "1.9 Å into the amorphous Al₂O₃ from interface 1, amorphous InGaZnO₄ under amorphous Al₂O₃", "stack": "amorphous Al₂O₃ on amorphous InGaZnO₄", "series": ["regular sites of one stack as traps, in a stack of amorphous Al₂O₃ on amorphous InGaZnO₄"], "model": "The clean cell has 270 atoms and is 11.0 × 11.0 Å in the plane. It repeats 14 Å of amorphous InGaZnO₄ and 11 Å of amorphous Al₂O₃, with no vacuum. The periodic stack has 14 Å of amorphous InGaZnO₄ and 11 Å of amorphous Al₂O₃, with two abrupt interfaces and no hydrogen. Both glasses were melted and quenched together, with walls to keep their cations from mixing, on the learned potential NEP89, and then annealed on the learned potential PET-MAD, while a restraint kept the layers from polarising along the normal. This one was chosen from 8 that r²SCAN relaxed, by their energies, gaps, built-in fields and odd coordinations. r²SCAN aged it by keeping whichever of 630 local disturbances lowered it, and relaxed its atoms and its period at a fixed area. The disorder of so small a cell leaves a built-in field of about 0.4 V/nm in the amorphous InGaZnO₄, in r²SCAN. It is one model of many possible local structures.", "method": "Plane-wave PAW DFT in our DFT code, with waves that fade out about a cutoff of 510 eV and end at 561, the one k-point (¼, ¼, ¼) and 0.01 eV of Gaussian smearing. The meta-GGA r²SCAN and the screened hybrid HSE06 each relaxed all the atoms, at a fixed lattice. The learned potential PET-MAD, which knows no charge, relaxed 40 starts near this site and proposed 9 forms. Rough neutral single points, and then the relaxed states' orbitals, suggested which charges could be stable with the Fermi level between about 0.0 and 4.2 eV on HSE06's scale below. No charge past ±4 was tried, nor past ±2 in a cell that differs from the clean one only by an O atom or an added H. r²SCAN relaxed the likeliest forms, and some that were built by rule, with the charge 0 or −1. In each charge that it held, it also relaxed any new form among the lowest two that another learned potential found from those forms and 32 or more distortions. That search had two rounds, whose starts and forms are counted together, repeats included. The second had more and other distortions, and handed up to twice as many forms to r²SCAN. HSE06 relaxed the lowest of them and further starts, with the charge 0 or −1. Each charge's lowest state was then solved again, in every functional, with a free spin and a search for lower electronic states. A charge counts only if it stays at the defect. Its periodic images are removed by this study's own solution of Komsa and Pasquarello's model, with a Gaussian charge and a fitted dipole between layers of calculated permittivity, lined up at the far atoms. As a check, HSE06 relaxed each state again in a cell of twice the area, without that search. A layer's band edges are calculated apart, in the same functional on a k-mesh, and lined up by the potential at its inner atoms. They are the bulk material's, and lack a thin layer's confinement, though a monolayer's are those of the lone sheet. A crystal's have r²SCAN's shift from spin–orbit coupling, which nothing else has, and a glass's lie in the tails of its bands. No energy has vibrations or temperature.", "known_errors": "Against 10 measured levels of dangling bonds at Si and SiC under SiO₂, HSE06 was 0.58 eV off on average (28% of the gap). That failed our check, as it did no better between like cases than predicting no change. On Si its +1/0 levels were on average 0.31 eV too low (28%), and its 0/−1 levels 0.13 eV too high (12%). On SiC those of a C adatom over a second-layer C, which may not be the measured centre, were 2.01 eV too high (62%). Against 46 measured levels of main-group defects in bulk crystals, placed in the middle of such stacks' channels, HSE06 gave a value for 43, and was 0.13 eV off on average (7% of the gap). That missed our marks, but beat predicting no change between like cases. Against 24 measured levels of transition metals placed likewise, HSE06 was 0.18 eV off on average (13% of the gap). That passed our check. Against 9 measured levels in insulators, which are less surely assigned, HSE06 gave a value for 7, and was 0.54 eV off on average (8% of the insulator's calculated gap), mostly too low. That missed our marks, but beat predicting no change between like cases. Against 36 measured valence offsets at insulators, HSE06 was 0.73 eV off on average (36% of their size), mostly too low. That missed our marks, but beat predicting no change between like cases. HSE06's isotropic hyperfine couplings were a median of 22% from 9 measured ones. That missed our marks, but beat predicting no change between like cases. This stack's HSE06 barrier for holes from amorphous InGaZnO₄ into amorphous Al₂O₃, as a mean over its interfaces, is 1.21 eV (127%) under one laboratory's measurement, and has the opposite sign, so which side's band edge is the higher is probably wrong here. A 4×4 k-mesh moved r²SCAN's formation energies of seven defects by up to 0.03 eV (about 1%) in a stack on Si that is 12 Å wide, and a Si vacancy's by 0.18 eV (about 5%) in one of 11 Å. The search for forms had one round unless the method says two, and it can miss a lower one, above all in a glass. After one round, a harder search put some charge over 0.1 eV lower in r²SCAN in 18 of 70 random defects, by 0.55 eV on average (19% of those formation energies) and up to 1.3. After two, a third round did so in 8 of 50 others, by 0.47 eV on average (23% of those formation energies) and up to 1.0. A state with fewer than two unpaired electrons had our DFT code's light search for lower electronic states, and its standard one lowered none of 180 such states. In 139 defects, VASP's r²SCAN levels on the same structures differed by 0.02 eV on average (0.8% of the first layer's HSE06 gap).", "notes": ["The clean stack has this site as it stands, so the formation energies are only those of charging or reshaping it.", "None of the other charges that were tried gave HSE06 a deep level in that range. This cell can't show a shallow level.", "The defect may have further levels in its own layer's wider gap, since a charge whose orbital lies in the bands of amorphous InGaZnO₄ can't be kept on it here.", "In HSE06 the valence band of amorphous Al₂O₃ reaches into the gap of amorphous InGaZnO₄, to 0.32 eV, so a level or a Fermi level under that lies in that band."], "conventions": "Edges, levels and orbitals count from each functional's own valence edge of amorphous InGaZnO₄, where that layer comes nearest to the defect. A formation energy has the Fermi level there. Atoms keep their numbers in the clean stack. The near atoms' places count from the defect's centre, with z across the layers. Each is at its periodic image nearest that, so a bond may cross the cell's edge. An IAO charge is an atom's charge in our DFT code's intrinsic atomic orbitals.", "the_site_in_the_clean_stack_in_HSE06": {"atoms": [{"atom": "Al146", "bonds_angstrom": ["O 1.781", "O 1.803", "O 1.821", "O 1.830"], "bond_angles_degrees": [81.1, 96.7, 100.4, 103.0, 110.7, 159.7], "iao_charge": 1.37}]}, "band_edges_eV": {"HSE06": {"amorphous InGaZnO₄": {"valence": 0.0, "conduction": 2.62}, "amorphous Al₂O₃": {"valence": 0.32, "conduction": 5.76}}, "HISS": {"amorphous InGaZnO₄": {"valence": 0.0, "conduction": 3.55}, "amorphous Al₂O₃": {"valence": 0.25, "conduction": 6.76}}, "TASK": {"amorphous InGaZnO₄": {"valence": 0.0, "conduction": 2.47}, "amorphous Al₂O₃": {"valence": 0.22, "conduction": 6.34}}, "r²SCAN": {"amorphous InGaZnO₄": {"valence": 0.0, "conduction": 1.51}, "amorphous Al₂O₃": {"valence": 0.29, "conduction": 4.66}}}, "lowest held charges as the Fermi level rises through the gap of amorphous InGaZnO₄": {"HSE06": ["0"], "HISS": ["0"], "TASK": ["0"], "r²SCAN": ["0"]}, "charge_states": [{"charge": "0", "formation_energy_eV": {"HSE06": 0.0, "HISS": 0.0, "r²SCAN": 0.0}, "in_HSE06": {"net_spin_moment_mu_B": 0, "atoms": [{"atom": "Al146", "bonds_angstrom": {"O225": 1.783, "O133": 1.803, "O115": 1.821, "O113": 1.83}, "bond_angles_degrees": [81.1, 96.4, 100.2, 102.9, 110.6, 160.2], "iao_charge": 1.37, "iao_charge_in_the_clean_stack": 1.37}], "largest_move_of_a_host_atom_angstrom": {"within 5 Å": 0.01, "beyond": 0.01}, "included_correction_for_periodic_images_eV": 0.0, "near_atoms_angstrom": {"Al146": [0.0, 0.0, 0.0], "O225": [-0.35, 0.96, -1.46], "O133": [1.63, 0.69, 0.32], "O115": [-1.64, -0.73, 0.31], "O113": [0.37, -1.74, -0.45], "O213": [0.36, 0.12, 2.5], "Al182": [-1.19, -2.48, 0.0], "Ga7": [-0.04, -0.03, -2.95], "Al186": [2.15, 0.61, 2.03], "Al169": [1.82, -1.99, -1.4], "O122": [-2.01, 2.35, 0.16], "O119": [1.71, -0.69, -2.63], "In25": [-0.53, 3.09, -1.27], "O84": [-1.54, -1.22, -2.85], "Al168": [3.12, 1.47, -0.4], "Al157": [-3.32, -0.76, 0.87], "Al189": [0.86, -1.53, 3.21]}}, "change of HSE06's formation energy in a cell of twice the area, eV": 0.0}], "charges_tried_and_not_held": {"HSE06": {"−1": "an electron lay in the stack's own empty states, wholly or in part"}, "r²SCAN": {"−1": "an electron lay in the stack's own empty states, wholly or in part"}}, "run_times": ["r²SCAN relaxation in our DFT code (270 atoms): 71 s on 16 vCPUs (AMD EPYC).", "search of the defect's forms with the learned potential PET-MAD, 2 runs (270 atoms): 123 to 184 s each on 16 vCPUs (AMD EPYC).", "r²SCAN single point with a search for lower states in our DFT code (270 atoms): 135 s on 16 vCPUs (AMD EPYC).", "r²SCAN rough single points on the proposed forms in our DFT code, 3 runs (270 atoms): 52 to 338 s each on 16 vCPUs (AMD EPYC 9755, Intel Xeon 6975P-C, Intel Xeon Platinum 8259CL).", "r²SCAN relaxation in our DFT code, 6 runs (270 atoms): 11 to 19 s each on one H100.", "relaxations with a learned potential, and not DFT, 2 runs (270 atoms): 8 to 17 s each on one shared H100.", "r²SCAN single point with a search for lower states in our DFT code (270 atoms): 13 s on one H100.", "HSE06 relaxation in our DFT code (270 atoms): 19 s on one H200.", "HSE06 single point with a search for lower states in our DFT code (270 atoms): 35 s on one H200.", "HSE06 relaxation in our DFT code, 3 runs (270 to 540 atoms): 15 to 51 s each on one H100.", "HSE06 single point with a search for lower states in our DFT code (270 atoms): 40 s on one H100.", "HISS single point with a search for lower states in our DFT code, 2 runs (270 atoms): 55 to 63 s each on one H100.", "TASK single point with a search for lower states in our DFT code (270 atoms): 13 s on one H100.", "TASK single point with a search for lower states in our DFT code (270 atoms): 129 s on 16 vCPUs (AMD EPYC).", "HSE06 relaxation in our DFT code (540 atoms): 555 s on 60 vCPUs (Intel Xeon)."]}